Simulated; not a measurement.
{"formula": "RbTi2Cl7", "space_group": "P2_1/m", "property": "refractive index and optical absorption", "method": {"name": "r²SCAN+U+rVV10 by independent particles, moved to HSE06's gap, without excitons, local fields, phonons or spin–orbit coupling", "program": "dft", "known_error": "We have no test on magnets, and in our tests on 54 other crystals with direct gaps over 1.2 eV, it missed the refractive index measured below the gap by 3% on average."}, "notes": ["In a magnet one shift for all transitions is crude, and those within an ion's own shell, which colour many such crystals, are missing.", "The onsets share the error of HSE06's gap. In our tests on 44 magnetic insulators of 3d metals, HSE06 missed the measured gap, mostly an edge of absorption, by 0.7 eV on average, and was usually too wide.", "Coordinates of k are in the reciprocal axes of the conventional cell.", "The remaining notes are on the crystal's structure and ground state.", "In our tests on five chlorides and bromides, the gap in r²SCAN with a U was up to 1.5 eV too narrow.", "r²SCAN+U+rVV10 can choose the wrong magnetic order, or give one to a crystal that really has none.", "A U can give moments to a compound with one d electron that really has none, as it does the metal SrVO₃, and VO₂, whose ions really pair."], "caution": "Some of these results are doubtful; see the notes after them.", "values": {"refractive_index_at_long_wavelengths": 1.86, "electronic_permittivity": 3.45, "refractive_index_at_589_nm": 1.91, "refractive_index_at_589_nm_by_polarisation": {"at 30° from a": 1.83, "at 31° from c": 1.95, "along b": 1.96}, "birefringence_at_long_wavelengths": 0.103, "birefringence_at_589_nm": 0.137, "abbe_number": 16, "onset_of_direct_absorption_at_1_per_μm_eV": 2.78, "onset_above_band_gap_eV": 0.01, "onset_of_direct_absorption_at_10_per_μm_eV": 4.58, "direct_absorption_at_589_nm_per_μm": 0, "efficiency_of_an_ideal_solar_cell_0.5_μm_thick_by_direct_absorption_percent": 4.0}, "structure": {"cell": {"a": 6.205, "b": 11.609, "c": 7.067, "beta": 90.71}, "sites": [["Rb", "2e", 0.0594, 0.25, 0.3655], ["Ti", "4f", 0.4032, 0.1094, 0.8525], ["Cl", "2e", 0.1005, 0.25, 0.8661], ["Cl", "2e", 0.5569, 0.25, 0.6259], ["Cl", "2e", 0.5566, 0.25, 0.0897], ["Cl", "4f", 0.2428, 0.4991, 0.6242], ["Cl", "4f", 0.2632, 0.4992, 0.1197]], "relaxed_in": "r²SCAN+U+rVV10 (U = 1.4 eV on Ti)", "starting_structure": "a guess, made by putting other elements into another crystal's structure, and relaxing or resizing it with learned potentials"}, "ground_state": {"method": "r²SCAN+U+rVV10", "program": "dft", "energy_above_hull_meV_per_atom": 0, "magnetic_order": "antiferromagnetic"}, "notes_on_the_results": {"notes": ["Every transition is moved up by 0.89 eV, which makes the least direct gap 2.78 eV, as in HSE06. That is also its band gap, to within 0.02 eV.", "The transition across r²SCAN+U+rVV10's least direct gap, at a point near k = (0.22, 0, 0), is weak: its Kane energy 2|p|²/m is 0.03 eV, as a mean over polarisations. No transition at that point up to 3.0 eV higher has a mean Kane energy of 1 eV.", "Some polarisation reaches 1 per μm at 2.78 eV, but from 3.49 to 3.76 eV none does, and only at 4.55 eV do they all. The first polarisation lies along b and the last at 30° from a, 90° apart. In between, the strongest absorption falls back to 0.00 per μm, at 3.57 eV.", "Up to 10 eV, the mean ε₂, smoothed by 0.1 eV, has peaks of 0.25 at 3.2 eV, 2.9 at 5.8 eV, 3.4 at 6.7 eV and 3.3 at 7.5 eV.", "Sunlight (AM1.5G) offers 3.3 mA/cm² above the band gap of 2.77 eV, of which a film 500 nm thick on a mirror, with no reflection at its front, absorbs 1.8. With only the radiative loss of a perfect absorber with that gap, a film's efficiency would be 4.0%.", "A weaker band lies below the main absorption, and the onset at 1 per μm may be either's."]}, "run_times": {"this_property": ["HSE06 single point with band energies (20 atoms, 18 k-points, bands at 8 k-points, spin-polarised): 73 s on 32 vCPUs (Intel Xeon).", "r²SCAN+U+rVV10 single point with independent-particle optics (20 atoms, 72 k-points, 195 bands, k·p interpolation between the k-points, spin-polarised): 2.5 min on 16 vCPUs (Intel Xeon).", "r²SCAN+U+rVV10 single point with independent-particle optics (20 atoms, 72 k-points, 1 k-point for the optics, 56 empty bands, spin-polarised): 73 s on 16 vCPUs (AMD EPYC).", "Together these used 98 vCPU-minutes."]}}